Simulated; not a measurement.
{"formula": "RbKPb2Bi2", "space_group": "Imm2", "property": "Bader charges", "method": {"name": "r²SCAN+rVV10, with Bader's analysis of the density", "program": "our DFT code", "known_error": "In our tests on over 100 crystals, our DFT code's and VASP's mean charges of an element differed by 0.01 e in the median, and by about 0.3 e at most, in perchlorates, where our DFT code's match a calculation with all the electrons."}, "notes": ["A Bader charge is not an oxidation state: in a salt it's usually smaller, and in an alloy it also counts how the atoms share the space.", "Our own script averages the atoms' charges, and gives any maximum of the density on a bond between two like atoms of a non-metal or metalloid to those atoms.", "Electrons between the atoms, as in an electride, count as an atom's unless the density has a maximum there.", "The values leave out spin–orbit coupling."], "values": {"mean_charges_e": {"Rb": 0.71, "K": 0.76, "Pb": -0.17, "Bi": -0.57}, "mean_basin_volumes_Å3": {"Rb": 29.5, "K": 24.4, "Pb": 38.9, "Bi": 44.0}}, "structure": {"cell": {"a": 6.673, "b": 6.765, "c": 9.727}, "sites": [["Rb", "2a", 0, 0, 0], ["K", "2b", 0, 0.5, 0.2482], ["Pb", "4c", 0.2585, 0, 0.3654], ["Bi", "4d", 0, 0.2627, 0.6376]], "relaxed_in": "r²SCAN+rVV10", "starting_structure": "a calculated one, made by putting other elements into a structure from the Materials Project or the Crystallography Open Database and relaxing it with the learned potential PET-OMat"}, "ground_state": {"method": "r²SCAN+rVV10", "program": "our DFT code", "energy_above_hull_meV_per_atom": 8, "magnetic_order": "none"}, "run_times": {"this_property": ["Our DFT code, r²SCAN+rVV10 single point with Bader charges (6 atoms, 432 k-points): 60 s on 4 vCPUs (Intel Xeon)."]}}